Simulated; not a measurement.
{"formula": "CaTa2O6", "space_group": "P4_2/mnm", "property": "spin–orbit splittings at the band edges", "method": {"name": "r²SCAN with spin–orbit coupling", "program": "dft", "known_error": "In our tests on 11 semiconductors with no atom heavier than tellurium, r²SCAN's split-off energies were typically 5% under the measured ones (in Carrier and Wei, arXiv:cond-mat/0403409), while its gaps are usually too narrow, and its spin splittings have had only one test against measurement (Sakano et al., arXiv:1205.3005)."}, "notes": ["The bands, and so the gap, were made self-consistent with spin–orbit coupling, with no atom moved.", "The crystal has an inversion, which with time reversal keeps every level twofold, so no band's spins are split.", "The remaining notes are on the crystal's structure and ground state.", "In a wide-gap oxide of Ti, V, Nb, Ta, Mo or W, the gap in r²SCAN is typically 0 to 15% below the measured edge of absorption, by our tests."], "values": {"r²SCAN_gap_without_the_coupling_eV": 3.14, "r²SCAN_gap_with_the_coupling_eV": 3.14, "valence_top_at": "Γ", "conduction_bottom_at": "Γ", "valence_spin_splitting_meV": 0, "valence_spin_splitting_coefficient_α_eV_Å": 0, "conduction_spin_splitting_meV": 0, "conduction_spin_splitting_coefficient_α_eV_Å": 0}, "measured": ["Measured on CaTa2O6 (phase not stated): band gap 4.0 eV."], "structure": {"cell": {"a": 4.864, "c": 9.561}, "sites": [["Ca", "2a", 0, 0, 0], ["Ta", "4e", 0, 0, 0.3327], ["O", "4f", 0.3246, 0.3246, 0], ["O", "8j", 0.2874, 0.2874, 0.3084]], "relaxed_in": "r²SCAN", "starting_structure": "a guess, made by putting other elements into another crystal's structure, and relaxing or resizing it with learned potentials"}, "ground_state": {"method": "r²SCAN", "program": "dft", "energy_above_hull_meV_per_atom": 75, "magnetic_order": "none"}, "notes_on_the_results": {"notes": ["Without the coupling, neither edge is a threefold level that lies clear of the other bands, so no split-off energy is given.", "The remaining notes are on the crystal's structure and ground state.", "The crystal lies 75 meV per atom above another structure of this formula, a measured one (COD 9012587) in space group Pnma."]}, "run_times": {"this_property": ["r²SCAN+SOC single point with band energies (18 atoms, 75 k-points, with a search for the band edges over many further k-points): 11 s on 16 vCPUs (AMD EPYC)."]}}